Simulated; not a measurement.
{"formula": "YbPtP", "space_group": "P-6m2", "property": "phonon-limited electrical resistivity", "method": {"name": "An attempt at harmonic phonons and their coupling to each spin's electrons by linear response in PBEsol, without spin–orbit coupling", "program": "dft", "known_error": "It leaves out magnons and disorder of the spins, and in our tests it gave 0.24 to 0.79 times the measured resistivities of seven magnets that are ordered at 300 K, and Fe's current a polarisation of 21%, against 77% measured in a film (arXiv:2412.20531), but no crystal in those tests has f electrons among its bands."}, "notes": ["It's in PBEsol since we don't run r²SCAN's linear response on magnets.", "The remaining notes are on the crystal's structure and ground state.", "A real form can lie above another if it is made at high pressure or temperature. DFT can also misrank two forms, as r²SCAN puts rutile above anatase, and hcp Co above bcc.", "r²SCAN binds trivalent Yb too weakly, by about 0.6 eV for each Yb atom beyond its usual error, and divalent YbCl₂ by 0.4, in our tests against measurement. It also puts Yb's filled 4f levels too high, which narrows the gap of a compound of divalent Yb or closes it."], "caution": "The crystal's structure or ground state is in some doubt; see the notes after the results.", "values": {"resistivity_300K_microohm_cm": null}, "structure": {"cell": {"a": 4.072, "c": 3.994}, "sites": [["Yb", "1a", 0, 0, 0], ["Pt", "1d", "1/3", "2/3", 0.5], ["P", "1f", "2/3", "1/3", 0.5]], "relaxed_in": "r²SCAN", "starting_structure": "a calculated one from the Materials Project"}, "ground_state": {"method": "r²SCAN", "program": "dft", "energy_above_hull_meV_per_atom": 12, "magnetic_order": "antiferromagnetic"}, "notes_on_the_results": {"notes": ["No value is given. PBEsol loses its moments, so the response would be of another state than the ground state's. Either state may be the real one. PBEsol treats the f electrons of Yb as ordinary band electrons, which is wrong where they are nearly localised. Semilocal functionals put Yb's filled 4f levels too high, which makes metals of some of its compounds that are really insulators, and this may be one.", "The remaining notes are on the crystal's structure and ground state.", "The crystal lies 12 meV per atom above another structure of this formula, one from OQMD in space group I4_1md.", "DFT often gives a metal weak moments that the real one lacks, so this one's may not be real.", "Spin–orbit coupling takes the ground state's density of states at the Fermi level from 1.34 to 2.79 per eV per atom. So large a change may come from a sharp peak, and is then unreliable.", "Spin–orbit coupling takes the ground state's largest spin moment from 0.34 to 0.12 μB."]}, "run_times": {"this_property": ["PBEsol single point, 3 runs (6 atoms): from 17 s (72 k-points, spin-polarised) to 38 s (792 k-points) on 4 vCPUs (Intel Xeon), summing to 85 s.", "PBEsol relaxation (6 atoms, 336 k-points, 5 steps): 36 s on 4 vCPUs (Intel Xeon).", "Together these used 8.1 vCPU-minutes."]}}